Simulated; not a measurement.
{"formula": "ZnSnN2", "space_group": "I-42d", "property": "point defect", "of": {"defect": "N on Sn's site"}, "method": {"name": "HSE06 supercell at one k-point, with the atoms held where r²SCAN left them after a search in PBEsol, and corrected for its size", "program": "VASP 6.6.1, with our DFT code for the band gap and the permittivities, and pydefect 0.10.1 for the correction", "known_error": "This sort of defect wasn't checked systematically, but donors' levels deeper than 0.1 eV were 0.3 eV from measured ones on average, and anion vacancies' 0.5 eV."}, "notes": ["Charges from +1 to −1 were calculated, in a supercell of 64 atoms whose images lie 9.5 Å apart. There, at one mean-value k-point, away from Γ, VASP relaxed 13 defect structures with PBEsol, and then, with r²SCAN, the best at each charge that the defect held. A relaxation stops, often at its first step in the second functional, once it is predicted to gain under 4 meV more in the first or 8 meV in the second, and that gain is counted. One that runs out of steps may have up to 50 meV left. The size correction (after Kumagai and Oba) uses a static permittivity of 12.5 to 12.8 by axis, from our DFT code's perturbation theory with r²SCAN. That functional gives this crystal a direct gap of only 0.39 eV, so the permittivity is a rough one, from a coarse k-mesh that avoids the points of high symmetry.", "Only the nearest neighbours are listed, so longer bonds may be left out."], "caution": "Some of these results are doubtful; see the notes after them.", "values": {"host_band_gap_eV": 1.17, "stable_charges": null, "transition_levels": [{"charges": "+1/0", "above_valence_band_eV": null, "below_conduction_band_eV": null}]}, "structure": {"cell": {"a": 4.745, "c": 9.575}, "sites": [["Zn", "4a", 0, 0, 0], ["Sn", "4b", 0, 0, 0.5], ["N", "8d", 0.2468, 0.25, 0.125]], "relaxed_in": "r²SCAN", "starting_structure": "a calculated one from the Open Quantum Materials Database"}, "ground_state": {"method": "r²SCAN", "program": "our DFT code", "energy_above_hull_meV_per_atom": 8, "magnetic_order": "none"}, "notes_on_the_results": {"notes": ["VASP then ran HSE06 on two of the defect's structures and on the perfect cell, with the atoms held. Those are the states that were stable in r²SCAN or might become so, and the hybrid hasn't tested any other charge. The valence-band top is the perfect cell's highest level, moved by r²SCAN's step from its k-point to the true top, and the gap of 1.2 eV is HSE06's by our DFT code. These values leave out spin–orbit coupling, which hardly changes the ground state's gap.", "The study in r²SCAN has these doubts. A separate search, for the crystal's doping limits, found this defect lower, with a formation energy at the valence-band top of 4.52 eV at a charge of +2. So which charges are stable isn't settled, nor is any level or energy that this undercuts. The hybrid ran only on its structures, so a level beside a charge of +2 isn't settled here either.", "As the Fermi level rises through the gap, the defect's charge seems to go from +1 to 0. (+1/0) isn't settled: at a charge of 0, not every starting structure settled in the search for a distortion that traps its electron. It isn't known whether the defect can turn negative.", "Counting from the valence-band top, the study from r²SCAN's energies, in the same gap, has (+1/0) not settled.", "At a charge of +1, it has 3 N at 1.38 Å, where Sn had 4 N at 2.07 Å (of which 1 N is now 2.79 Å away), and lies 0.6 Å off the site.", "At a charge of +1, HSE06 leaves a force of 0.9 eV/Å, net of any in the perfect cell, on an atom, so that state might gain up to some tenths of an eV by relaxing.", "These further numbers aren't settled. By HSE06's own states, at +1 and 0, (+1/0) lies 0.45 eV inside the conduction band.", "The remaining notes are on the crystal's structure and ground state.", "The crystal lies 8 meV per atom above another structure of this formula, one from the Materials Project in space group Pna2_1.", "In r²SCAN, a gap as narrow as this crystal's is often half the real one, or less."]}, "run_times": {"this_property": ["Our DFT code, r²SCAN single point (8 atoms, 75 k-points): 5 s on 4 vCPUs (AMD EPYC).", "Our DFT code, HSE06 single point (8 atoms, 147 k-points): 7.5 min on 16 vCPUs (AMD EPYC).", "Our DFT code, r²SCAN single point with band energies (8 atoms, 6×6×6 k-mesh, bands at 4 k-points): 9 s on 4 vCPUs (AMD EPYC).", "Our DFT code, r²SCAN DFPT permittivity and Born charges with their ground state (8 atoms, 75 k-points): 3.1 min on 4 vCPUs (AMD EPYC).", "Our DFT code, r²SCAN DFPT Γ-point phonons with their ground state (8 atoms, 75 k-points): 10 min on 4 vCPUs (AMD EPYC).", "pydefect, finite-size charge corrections, 12 runs: 2 to 3 s each on 4 vCPUs, summing to 27 s.", "Its runs, timed or not, include those on the perfect crystal, and the semilocal search for the defect's structures."]}}